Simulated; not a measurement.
{"formula": "Fe2Pd8Sn", "space_group": "C2/m", "property": "magnetic moments under pressure", "method": {"name": "r²SCAN, from cells of slightly less and more volume with the shape and atoms relaxed, at 0 K", "program": "dft", "known_error": "In our tests of r²SCAN on three strongly magnetic metals, the net moment's fall with pressure was within 12% of the measured one in two of them, but three times too small in YFe₂, and in 29 crystals whose d ln m/d ln V was 1 or more, another meta-GGA found no magnetic order in half, and typically differed by a factor of two in the rest."}, "notes": ["The values leave out spin–orbit coupling.", "The remaining notes are on the crystal's structure and ground state.", "r²SCAN puts the magnetic metals Cr, Fe and Co too low in energy beside many of their compounds, so one that has been made can seem unstable, most of all where that element is among its competing phases.", "r²SCAN can give a metal moments that are too large, or that the real one lacks, and can choose the wrong order."], "values": {"log_moment_slope_with_log_volume": 0.23, "hydrostatic_bulk_modulus_GPa": 169}, "structure": {"cell": {"a": 13.865, "b": 4.007, "c": 6.189, "beta": 106.39}, "sites": [["Fe", "4i", 0.2781, 0, 0.3486], ["Pd", "4i", 0.101, 0, 0.4672], ["Pd", "4i", 0.1813, 0, 0.9229], ["Pd", "4i", 0.3483, 0, 0.7847], ["Pd", "4i", 0.4557, 0, 0.2683], ["Sn", "2a", 0, 0, 0]], "relaxed_in": "r²SCAN", "starting_structure": "a calculated one from the Alexandria database"}, "ground_state": {"method": "r²SCAN", "program": "dft", "energy_above_hull_meV_per_atom": 24, "magnetic_order": "ferromagnetic"}, "notes_on_the_results": {"notes": ["With 2% less and more volume (steps of 0.02 in ln V), and the shape and atoms relaxed, in the same magnetic order, the pressure changes by +3.57 and −3.20 GPa, which is a bulk modulus of 169 GPa. Each 1% of volume changes a by 0.30%, b by 0.38% and c by 0.33%, and the angles too.", "The integral of the spin density's size, which is 0.83 μB per atom, changes by −0.48% when squeezed and by +0.45% when stretched, so d ln m/d ln V is 0.23. The net moment changes by −0.040 and +0.038 μB per formula unit."]}, "run_times": {"this_property": ["r²SCAN relaxation in a fixed cell, 9 runs (11 atoms, 576 k-points, spin-polarised): from 48 s (1 step) to 1.8 min (3 steps) on 16 vCPUs (Intel Xeon), summing to 11 min."]}}